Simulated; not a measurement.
{"formula": "LiCdPO4", "space_group": "Pna2_1", "property": "dielectric response", "method": {"name": "r²SCAN perturbation theory, at 0 K", "program": "dft", "known_error": "In our tests against measurements, in r²SCAN, electronic permittivities of main-group and closed-shell compounds were typically 4% too high (65 crystals), and static ones under 20 were 4% off (85, mostly measured at room temperature)."}, "notes": ["The indices and the reflectance, at normal incidence, hold well below the gap and above the vibrations, and the polarisability is by Clausius and Mossotti's relation. A single permittivity is a mean over directions, and the single index and the reflectance follow from the mean electronic permittivity. The principal indices are listed lowest first, and the birefringence is their spread.", "Tensors have x along a and y in the plane of a and b, and a Born tensor is that of the atom at its site's listed position, with a row for each direction of the field. An element's sites are numbered in the structure's order.", "The listed frequencies are harmonic, at Γ and transverse, with each degenerate set given once. Stability away from Γ wasn't calculated.", "The static permittivity is for a cell that keeps its shape, so it leaves out any part from a piezoelectric strain.", "The remaining notes are on the crystal's structure and ground state.", "The gap in r²SCAN is typically 20 to 30% too narrow, by our tests."], "structure": {"cell": {"a": 10.711, "b": 4.8, "c": 6.305}, "sites": [["Li", "4a", 0.0066, 0.0278, 0], ["Cd", "4a", 0.2166, 0.5489, 0.2638], ["P", "4a", 0.0874, 0.6082, 0.7682], ["O", "4a", 0.0462, 0.2706, 0.2658], ["O", "4a", 0.0917, 0.291, 0.7742], ["O", "4a", 0.1541, 0.7445, 0.9621], ["O", "4a", 0.1542, 0.7349, 0.5707]], "relaxed_in": "r²SCAN", "starting_structure": "a measured one from the Crystallography Open Database"}, "values": {"static_permittivity": 9.19, "electronic_permittivity": 2.89, "ionic_permittivity": 6.3, "refractive_index": 1.7, "principal_refractive_indices": [1.68, 1.706, 1.714], "birefringence": 0.033, "reflectance_below_the_gap": 0.067, "electronic_polarisability_Å3_per_formula_unit": 7.48, "static_permittivity_tensor": [[8.4, 0, 0], [0, 7.94, 0], [0, 0, 11.2]], "electronic_permittivity_tensor": [[2.94, 0, 0], [0, 2.82, 0], [0, 0, 2.91]], "born_charges_e": [{"site": "Li", "mean": 1.1, "tensor": [[0.97, -0.06, -0.21], [-0.03, 1.27, 0.09], [-0.16, 0.11, 1.06]]}, {"site": "Cd", "mean": 2.45, "tensor": [[2.62, 0.04, 0.01], [0, 2.19, 0], [0.01, -0.01, 2.53]]}, {"site": "P", "mean": 3.33, "tensor": [[3.34, -0.14, 0.01], [0.25, 3.3, -0.04], [0.01, 0, 3.35]]}, {"site": "O1", "mean": -1.69, "tensor": [[-2.42, 0.22, 0.03], [0.04, -1.4, -0.01], [0.02, 0, -1.25]]}, {"site": "O2", "mean": -1.65, "tensor": [[-1.36, 0.23, 0.03], [0.23, -2.4, 0.05], [0.02, 0.04, -1.17]]}, {"site": "O3", "mean": -1.77, "tensor": [[-1.56, -0.29, -0.41], [-0.31, -1.51, -0.09], [-0.48, -0.16, -2.25]]}, {"site": "O4", "mean": -1.77, "tensor": [[-1.58, -0.29, 0.41], [-0.3, -1.45, 0.1], [0.47, 0.15, -2.27]]}], "infrared_active_frequencies_cm-1": [65, 77, 93, 111, 115, 120, 121, 123, 139, 144, 147, 158, 185, 186, 202, 204, 215, 215, 226, 235, 241, 248, 254, 267, 272, 291, 298, 323, 331, 332, 409, 416, 424, 438, 440, 455, 457, 479, 482, 542, 558, 561, 562, 572, 574, 611, 617, 619, 933, 933, 937, 939, 944, 982, 985, 1017, 1059, 1065, 1089, 1121], "permittivity_that_each_adds": [0.68, 0.0, 0.1, 0.38, 0.0, 0.02, 1.15, 0.01, 0.0, 0.01, 0.49, 0.06, 0.01, 0.14, 0.17, 0.01, 0.76, 0.03, 0.05, 0.23, 0.03, 0.04, 0.07, 0.09, 0.0, 0.17, 0.01, 0.08, 0.0, 0.24, 0.0, 0.19, 0.0, 0.1, 0.0, 0.03, 0.07, 0.01, 0.18, 0.03, 0.06, 0.0, 0.0, 0.0, 0.0, 0.0, 0.04, 0.02, 0.0, 0.0, 0.11, 0.1, 0.0, 0.0, 0.0, 0.16, 0.12, 0.0, 0.01, 0.01], "other_optical_frequencies_cm-1": [72, 94, 118, 130, 160, 186, 209, 244, 254, 271, 301, 417, 427, 437, 545, 573, 620, 938, 975, 998, 1076], "highest_polar_longitudinal_frequency_cm-1": 1156}, "ground_state": {"method": "r²SCAN", "program": "dft", "energy_above_hull_meV_per_atom": 0, "magnetic_order": "none"}, "notes_on_the_results": {"notes": ["Of the 6.30 that the ions add to the mean permittivity, 1.15 comes from the vibration at 121 cm⁻¹ (kinetic energy 41% Cd, 32% O and 20% Li), 0.76 from that at 215 cm⁻¹ (48% O, 33% Cd and 18% P) and 0.68 from that at 65 cm⁻¹ (53% Cd, 27% O and 11% Li). The polar vibrations' mean frequency, weighted by what each adds and taken over inverse squares, is 133 cm⁻¹.", "The lowest optical vibration's kinetic energy is 53% Cd, 27% O and 11% Li, and the highest one's 56% O and 43% P."]}, "run_times": {"this_property": ["r²SCAN DFPT Γ-point phonons, permittivity and Born charges with their ground state (28 atoms, 36 k-points, further k-points of its own for the field's response): 90 s on 16 vCPUs (AMD EPYC)."]}}